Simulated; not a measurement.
{"guest": "O", "face": "NiSi₂(111)", "about": "O in place of Ni, from the face inwards. That bears on whether it gathers at the face of a growing film of NiSi2, or is buried in it. The face was cut from the crystal with a = 5.44 Å, with Si outermost.", "method": "Plane-wave PAW DFT in VASP 6.6.1, with its usual datasets at 450 eV. rev-vdW-DF2 made the structures, from the proposals of the learned potential PET-MAD. RPBE, BEEF-vdW and r²SCAN+rVV10 are single points on those, with all lengths scaled to each one's own lattice. The face is an ideal one, in a small cell with no other defect, and energies are electronic unless they say otherwise. The slab is Ni16Si32, 10.9 Å thick with its lowest 16 atoms held, in a cell of 0.51 nm² by 24.5 Å. Its k-mesh is 3×3 for structures and 5×5 for energies, which are extrapolated from a Gaussian smearing of 0.2 eV, and have a dipole correction. The slab's runs have no spin, and each state was tested for a magnet from one start in rev-vdW-DF2. Against rev-vdW-DF2's, lengths are +0.8% in RPBE, +0.3% in BEEF-vdW, -1.0% in r²SCAN+rVV10. The guest is counted from H2O less H2, in the gas, and the atom that it replaces from ferromagnetic solid Ni, which needn't be in equilibrium with this compound.", "search": "One Ni atom was replaced in each of 2 of its planes. At each site, PET-MAD relaxed 32 starts up to 1.5 Å off the site, and DFT the lowest one or two that stayed within 2.4 Å of it and left the other atoms on theirs. Any structure in which whole planes of the film had slid was set aside, even if lower, since these values are for the unfaulted film. The guest may be lower between the atoms, on top of the face, or where a neighbour has filled the site, none of which is sought here, and nor is any barrier.", "known_errors": ["Our check against measurements, mostly quoted ones, had only lone atoms in pure metals, with no halogen and only two on a lattice site. It added the interstitials' zero-point energies. For the deepest H's energy against the enthalpy of solution in the bulk, in 14 cases (H), rev-vdW-DF2 was off by a mean 0.11 eV (24% of their mean size), and by 21% in the changes between them, which met our mark. The first figure is 42% in RPBE, 52% in BEEF-vdW and 23% in r²SCAN+rVV10. For the face's state against the deepest, beside the enthalpy of segregation, in 15 cases (C, S, Si and H), rev-vdW-DF2 was off by a mean 0.29 eV (23% of their mean size), and by 56% in the changes between them, which missed our mark. The first figure is 25% in RPBE, 25% in BEEF-vdW and 30% in r²SCAN+rVV10. Those on a lattice site were off by 0.70 eV (50%) and 0.75 eV (79%), against measurements that we had marked beforehand as weak.", "In random samples, the differences between a case's states and tops moved by a mean 0.01 eV (1% of their mean size) and at most 0.10 eV, in 174 cases, with two more k-points each way in rev-vdW-DF2. Lone atoms' formation energies then moved by a mean 0.01 eV (1% of their mean size) and at most 0.14 eV, in 171 cases. The Bader charges' grid wasn't tested.", "Our DFT code, a second code with its own datasets, differed on the energies between states and tops by a mean 0.02 eV (1% of their mean size) and at most 0.14 eV, in 122 cases, and in r²SCAN+rVV10 by a mean 0.02 eV (1% of their mean size) and at most 0.15 eV, in 122 cases. It didn't repeat the formation energies.", "On lattice sites, a larger slab moved those differences in rev-vdW-DF2 by a mean 0.11 eV (13% of their mean size) and at most 0.53 eV, in 18 cases, and the formation energies by a mean 0.09 eV (5% of their mean size) and at most 0.59 eV, in 20 cases.", "Between the atoms, a larger slab moved those differences in rev-vdW-DF2 by a mean 0.08 eV (4% of their mean size) and at most 0.37 eV, in 9 cases, and the formation energies by a mean 0.05 eV (4% of their mean size) and at most 0.20 eV, in 9 cases.", "With three times the starts, on the same potential, 1 of 119 states and 1 of 15 tops were new or over 0.05 eV lower."], "sites": [{"site_under_the_outermost_atoms_Å": 0.7, "the_guest_lies": "beside or over the vacancy, rather than in it", "formation_energy_eV": {"rev-vdW-DF2": 1.26, "RPBE": 1.62, "BEEF-vdW": 1.29, "r²SCAN+rVV10": 1.58, "range": "0.36 eV, 25% of their mean size", "signs": "agree"}, "energy_over_that_at_3.8_Å_eV": {"rev-vdW-DF2": -0.85, "RPBE": -0.99, "BEEF-vdW": -0.95, "r²SCAN+rVV10": -1.02, "range": "0.17 eV, 18% of their mean size", "signs": "agree"}, "in_rev-vdW-DF2": {"move_off_the_site_Å": 1.75, "height_over_the_clean_face's_outermost_atoms_Å": 0.89, "nearest_neighbours_Å": {"Si": [1.72, 1.72]}, "bader_charge_e": -1.56, "largest_move_of_a_film_atom_Å": 0.72, "it_and_its_neighbours_Å": "O 0.00 0.00 0.89; Si -1.09 -0.97 -0.01; Si 0.49 1.41 0.04"}}, {"site_under_the_outermost_atoms_Å": 3.8, "the_guest_lies": "beside or over the vacancy, rather than in it", "formation_energy_eV": {"rev-vdW-DF2": 2.11, "RPBE": 2.6, "BEEF-vdW": 2.23, "r²SCAN+rVV10": 2.6, "range": "0.49 eV, 21% of their mean size", "signs": "agree"}, "in_rev-vdW-DF2": {"move_off_the_site_Å": 1.26, "height_over_the_clean_face's_outermost_atoms_Å": -2.73, "nearest_neighbours_Å": {"Si": [1.68, 1.71]}, "bader_charge_e": -1.63, "largest_move_of_a_film_atom_Å": 0.34, "it_and_its_neighbours_Å": "O 0.00 0.00 -2.73; Si -1.37 -0.97 -2.84; Si 0.58 0.10 -1.13"}}], "run_times": ["rev-vdW-DF2 single points on a crystal at several volumes in VASP, 2 runs (1 to 3 atoms): 356 to 471 s each on 16 vCPUs (AMD EPYC).", "RPBE single points on a crystal at several volumes in VASP, 2 runs (1 to 3 atoms): 41 to 51 s each on 16 vCPUs (AMD EPYC).", "BEEF-vdW single points on a crystal at several volumes in VASP, 2 runs (1 to 3 atoms): 380 to 430 s each on 16 vCPUs (AMD EPYC).", "r²SCAN+rVV10 single points on a crystal at several volumes in VASP, 2 runs (1 to 3 atoms): 106 to 172 s each on 16 vCPUs (AMD EPYC).", "a search with the learned potential PET-MAD, 3 runs (48 atoms): 31 to 81 s each on 16 vCPUs (AMD EPYC, Intel Xeon).", "rev-vdW-DF2 relaxation of a slab in VASP, with the learned potential PET-MAD choosing the steps, 5 runs (48 atoms): 275 to 420 s each on 16 vCPUs (AMD EPYC, Intel Xeon).", "rev-vdW-DF2 single point on a slab in VASP, with Bader's charges by critic2, 4 runs (48 atoms): 248 to 523 s each on 16 vCPUs (AMD EPYC).", "RPBE, BEEF-vdW and r²SCAN+rVV10 single points on a slab in VASP, 3 runs (48 atoms): 1,340 to 1,618 s each on 16 vCPUs (AMD EPYC, Intel Xeon).", "rev-vdW-DF2 test for spin in VASP, 3 runs (48 atoms): 600 to 3,414 s each on 16 vCPUs (AMD EPYC).", "rev-vdW-DF2 relaxation of a molecule, and its single points in four functionals, in VASP, 2 runs (2 to 3 atoms): 132 to 209 s each on 16 vCPUs (AMD EPYC)."]}